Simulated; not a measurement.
{"formula": "CuZn2GaTe4", "space_group": "I-42m", "property": "Seebeck coefficient against doping and temperature", "of": {"carriers": "holes"}, "method": {"name": "Boltzmann equation at a constant relaxation time, on r²SCAN's bands with spin–orbit coupling and without rVV10", "program": "The DFT code and BoltzTraP2 26.3.1"}, "notes": ["BoltzTraP2 interpolated the bands from 183 k-points that symmetry leaves distinct, and misses further points near the edges by about 1 meV.", "Each mass is that of one parabolic band with as many holes and the same conductivity or Seebeck coefficient. Those are of the holes alone, and count the undoped crystal's own among them.", "The values without an axis are for grains of all orientations side by side.", "While one sign of carrier conducts, the coefficient depends on how the relaxation time changes with energy, and not on its length. The second set of values has scattering in proportion to the density of states, which in doped crystals missed measurements by more, nearly always falling short, and sometimes had the wrong sign.", "Doping only moves the Fermi level in the static crystal's bands, which is crude at 10²¹ per cm³. Phonon drag and polarons are left out, and whether the crystal can be so doped or so heated isn't calculated.", "The remaining notes are on the crystal's structure and ground state.", "r²SCAN+rVV10 puts Cu's and Ag's filled d levels too high, so such a compound's gap is typically 0.6 to 1.1 eV too narrow, and can close.", "With spin–orbit coupling a gap in r²SCAN+rVV10 is usually too narrow, so it needn't be nearer the real one than the gap without."], "caution": "Some of these results are doubtful; see the notes after them.", "values": {"net_doping_per_cm3": [1e+18, 1e+19, 1e+20, 1e+21], "seebeck_coefficient_microvolt_per_K": {"300 K": [443, 252, 96, 32], "600 K": [545, 349, 170, 63], "900 K": [580, 412, 226, 93]}, "seebeck_coefficient_with_scattering_by_density_of_states_microvolt_per_K": {"300 K": [363, 185, 55, 6], "600 K": [473, 279, 108, 15], "900 K": [492, 335, 152, 27]}, "seebeck_coefficient_by_axis_microvolt_per_K": {"a": {"300 K": [445, 253, 96, 32], "600 K": [545, 349, 169, 64], "900 K": [577, 412, 226, 93]}, "c": {"300 K": [440, 251, 97, 31], "600 K": [545, 349, 170, 63], "900 K": [586, 412, 226, 93]}}, "conductivity_over_relaxation_time_1e18_per_ohm_m_s": {"300 K": [0.061, 0.61, 5.6, 41], "600 K": [0.056, 0.55, 5.2, 40], "900 K": [0.052, 0.51, 4.9, 38]}, "conductivity_over_relaxation_time_by_axis_1e18_per_ohm_m_s": {"a": {"300 K": [0.061, 0.61, 5.6, 41], "600 K": [0.056, 0.56, 5.3, 40], "900 K": [0.053, 0.51, 4.9, 39]}, "c": {"300 K": [0.062, 0.6, 5.5, 40], "600 K": [0.055, 0.55, 5.2, 39], "900 K": [0.052, 0.5, 4.8, 38]}}, "undoped_seebeck_coefficient_microvolt_per_K": {"600 K": -279, "900 K": -154}, "undoped_seebeck_coefficient_with_scattering_by_density_of_states_microvolt_per_K": {"600 K": -460, "900 K": -265}, "undoped_seebeck_coefficient_by_axis_microvolt_per_K": {"a": {"600 K": -318, "900 K": -195}, "c": {"600 K": -189, "900 K": -54}}, "undoped_conductivity_over_relaxation_time_1e18_per_ohm_m_s": {"600 K": 0.0003, "900 K": 0.014}, "undoped_conductivity_over_relaxation_time_by_axis_1e18_per_ohm_m_s": {"a": {"600 K": 0.00031, "900 K": 0.015}, "c": {"600 K": 0.00027, "900 K": 0.012}}, "undoped_carriers_of_each_sign_per_cm3": {"600 K": 1900000000000000.0, "900 K": 1.1e+17}, "fermi_level_below_the_valence_band_top_eV": {"300 K": [-0.06, 0.01, 0.11, 0.39], "600 K": [-0.19, -0.07, 0.08, 0.38], "900 K": [-0.34, -0.16, 0.04, 0.36]}, "conductivity_mass_in_electron_masses": {"300 K": [0.46, 0.46, 0.5, 0.69], "600 K": [0.51, 0.51, 0.54, 0.71], "900 K": [0.56, 0.56, 0.58, 0.74]}, "seebeck_mass_in_electron_masses": {"300 K": [0.68, 0.69, 0.74, 1.1], "600 K": [0.75, 0.75, 0.79, 1.1], "900 K": [0.82, 0.82, 0.86, 1.1]}, "highest_power_factor_over_relaxation_time_1e10_W_per_m_K2_s": {"300 K": 5.3, "600 K": 16, "900 K": 33}, "doping_at_that_power_factor_per_cm3": {"300 K": 6e+19, "600 K": 4e+20, "900 K": 9e+20}, "seebeck_coefficient_at_that_power_factor_microvolt_per_K": {"300 K": 128, "600 K": 99, "900 K": 99}, "with_a_coefficient_of_at_least_100_microvolt_per_K": {"highest_power_factor_over_relaxation_time_1e10_W_per_m_K2_s": {"600 K": 16, "900 K": 33}, "doping_at_that_power_factor_per_cm3": {"600 K": 3e+20, "900 K": 8e+20}, "seebeck_coefficient_at_that_power_factor_microvolt_per_K": {"600 K": 102, "900 K": 101}}, "gap_of_these_bands_eV": 1.0}, "structure": {"cell": {"a": 6.041, "c": 12.051}, "sites": [["Cu", "2a", 0, 0, 0], ["Zn", "4d", 0, 0.5, 0.25], ["Ga", "2b", 0, 0, 0.5], ["Te", "8i", 0.245, 0.245, 0.1228]], "relaxed_in": "r²SCAN+rVV10", "starting_structure": "a calculated one from the Materials Project"}, "ground_state": {"method": "r²SCAN+rVV10", "program": "dft", "energy_above_hull_meV_per_atom": 5, "magnetic_order": "none"}, "notes_on_the_results": {"notes": ["The undoped crystal's own electrons and holes change the coefficient by 10 μV/K or more up to 10¹⁸ per cm³ at 900 K, and the second set's often at heavier doping and lower temperature too. Those values hang on the gap, and on giving electrons and holes the same relaxation time. r²SCAN usually makes a gap too narrow. HSE06 gives these bands a gap of 1.54 eV.", "The bands have a gap of 1.00 eV, against a gap of 1.20 eV without spin–orbit coupling.", "Within 0.3 eV of their top, the valence bands have maxima at Γ (one valley) and at Γ (one valley, 0.02 eV lower).", "The undoped values hang on the gap, and the coefficient above all on the assumption that electrons and holes have the same relaxation time. At 600 K they hold only for a perfect crystal, since a real one's defects can outnumber so few carriers. At 300 K the gap is too wide for the sums to give them.", "The highest power factor is sought among the dopings of 10¹⁷ to 10²¹ per cm³ that give the coefficient the carriers' own sign, and leave the Fermi level within 0.5 eV of the gap. At 600 and 900 K its coefficient is under 100 μV/K in size, so the carriers' own conduction of heat would leave a poor thermoelectric."], "on_the_method": {"known_error": "In our only tests with gaps over 1 eV in r²SCAN, on three oxides and TiCoSb, whose gaps reach 2.2 eV, it fell short of all 14 measured coefficients, typically by a third."}}, "run_times": {"this_property": ["r²SCAN single point, 2 runs (8 atoms): 11 s (75 k-points) and 18 s (200 k-points) on 4 vCPUs (AMD EPYC).", "r²SCAN single point with band energies, 2 runs (8 atoms, 75 k-points): 15 s (bands at 17 k-points) and 20 s (bands at 49 k-points) on 4 vCPUs (AMD EPYC).", "r²SCAN+SOC single point with band energies, 4 runs (8 atoms, 75 k-points): from 18 s (bands at 27 k-points) to 39 s (bands at 91 k-points) on 16 vCPUs (AMD EPYC), summing to 1.8 min.", "BoltzTraP2, band interpolation and Boltzmann transport (8 atoms, 16 bands, 183 irreducible k-points): 11 s on 4 vCPUs (AMD EPYC).", "BoltzTraP2, band interpolation and search for valleys (8 atoms, 16 bands, 183 irreducible k-points): 8 s on 4 vCPUs (AMD EPYC).", "Together these used 34 vCPU-minutes."]}}